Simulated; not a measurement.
{"formula": "Rb2SnI2Cl2", "space_group": "I4/mmm", "property": "Bader charges", "method": {"name": "r²SCAN+rVV10, with Bader's analysis of the density", "program": "our DFT code", "known_error": "In our tests on over 100 crystals, our DFT code's and VASP's mean charges of an element differed by 0.01 e in the median, and by about 0.3 e at most, in perchlorates, where our DFT code's match a calculation with all the electrons."}, "notes": ["A Bader charge is not an oxidation state: in a salt it's usually smaller, and in an alloy it also counts how the atoms share the space.", "Our own script averages the atoms' charges, and gives any maximum of the density on a bond between two like atoms of a non-metal or metalloid to those atoms.", "The values leave out spin–orbit coupling.", "The remaining notes are on the crystal's structure and ground state.", "The gap of a halide in r²SCAN+rVV10 is typically 25 to 35% too narrow, by our tests.", "With spin–orbit coupling a gap in r²SCAN+rVV10 is usually too narrow, so it needn't be nearer the real one than the gap without."], "structure": {"cell": {"a": 5.48, "c": 18.259}, "sites": [["Rb", "4e", 0, 0, 0.3716], ["Sn", "2a", 0, 0, 0], ["I", "4e", 0, 0, 0.1721], ["Cl", "4c", 0, 0.5, 0]], "relaxed_in": "r²SCAN+rVV10", "starting_structure": "a calculated one, made by putting other elements into a structure from the Materials Project or the Crystallography Open Database and relaxing it with the learned potential PET-OMat"}, "values": {"mean_charges_e": {"Rb": 0.86, "Sn": 1.2, "I": -0.71, "Cl": -0.76}, "mean_basin_volumes_Å3": {"Rb": 31.1, "Sn": 21.5, "I": 60.9, "Cl": 32.9}}, "ground_state": {"method": "r²SCAN+rVV10", "program": "our DFT code", "energy_above_hull_meV_per_atom": 32, "magnetic_order": "none"}, "run_times": {"this_property": ["Our DFT code, r²SCAN+rVV10 single point with Bader charges (7 atoms, 147 k-points): 14 s on 4 vCPUs (AMD EPYC)."]}}